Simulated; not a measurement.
{"formula": "CdZn4Se5", "space_group": "R3m", "property": "quasiparticle band gap", "method": {"name": "G₀W₀ from r²SCAN, without phonons or spin–orbit coupling, but for the values that name the coupling", "program": "dft", "known_error": "In our tests on 44 semiconductors without heavy atoms, none an oxide, G₀W₀ from r²SCAN missed the measured band gap by 0.15 eV on average, and was more often too wide."}, "notes": ["For the gap with spin–orbit coupling, each band edge is moved as the coupling moves it in r²SCAN.", "The DFT code gives the quasiparticle levels, and our own scripts extrapolate them in plane waves and k-points and interpolate them onto a denser mesh of k-points."], "caution": "The crystal's structure or ground state is in some doubt; see the notes after the results.", "values": {"band_gap_eV": 2.16, "gap_type": "direct", "valence_top_at": "Γ", "conduction_bottom_at": "Γ", "least_direct_gap_eV": 2.16, "numerical_error_eV": 0.06, "quasiparticle_weight_at_valence_top": 0.78, "quasiparticle_weight_at_conduction_bottom": 0.81, "gap_between_the_same_states_in_r²SCAN_eV": 1.4, "gap_between_the_same_states_with_bare_exchange_eV": 7.5, "band_gap_with_spin_orbit_eV": 2.04, "least_direct_gap_with_spin_orbit_eV": 2.04}, "measured": ["Measured on Cd0.2Zn0.8Se (alloy, zincblende, F-43m): band gap 2.37 eV (film, 300 K, spectroscopic ellipsometry)."], "structure": {"cell": {"a": 4.061, "c": 50.14}, "sites": [["Cd", "3a", 0, 0, 0], ["Zn", "3a", 0, 0, 0.1979], ["Zn", "3a", 0, 0, 0.4018], ["Zn", "3a", 0, 0, 0.5958], ["Zn", "3a", 0, 0, 0.7998], ["Se", "3a", 0, 0, 0.0526], ["Se", "3a", 0, 0, 0.2468], ["Se", "3a", 0, 0, 0.4507], ["Se", "3a", 0, 0, 0.6445], ["Se", "3a", 0, 0, 0.8487]], "relaxed_in": "r²SCAN", "starting_structure": "a calculated one from the Alexandria database"}, "ground_state": {"method": "r²SCAN", "program": "dft", "energy_above_hull_meV_per_atom": 17, "band_gap_eV": 1.4, "magnetic_order": "none"}, "notes_on_the_results": {"notes": ["On 49 k-points, with the screening and the empty bands cut off at 100 eV, G₀W₀'s gap is an unconverged 2.09 eV. Extrapolating the mesh, from 25 and 49 points, changes that by +0.04 eV. Extrapolating the basis, by runs with harder PAW files and cutoffs of up to 260 eV on a coarser mesh, and by a remainder that is fitted to higher cutoffs in small cells, changes it by +0.04 eV. The numerical error is about ±0.06 eV, mostly from the basis.", "The remaining notes are on the crystal's structure and ground state.", "Another structure of this formula, one from the Materials Project in space group I-4m2, lies 8 meV per atom below the crystal."]}, "run_times": {"this_property": ["G₀W₀@r²SCAN quasiparticle energies with their ground state, 4 runs (10 atoms): from 7 s (4 k-points, 616 bands, 100 eV screening cutoff) to 2.0 min (25 k-points, 616 bands, 100 eV screening cutoff) on 4 vCPUs (Intel Xeon), summing to 4.1 min.", "G₀W₀@r²SCAN quasiparticle energies with their ground state, 2 runs (10 atoms): 54 s (4 k-points, 2,363 bands, 260 eV screening cutoff) and 55 s (49 k-points, 616 bands, 100 eV screening cutoff) on 16 vCPUs (Intel Xeon).", "r²SCAN single point with band energies (10 atoms, 49 k-points, bands at 7 k-points): 6 s on 4 vCPUs (Intel Xeon).", "r²SCAN+SOC single point with band energies (10 atoms, 49 k-points, with a search for the band edges over many further k-points): 14 s on 16 vCPUs (Intel Xeon).", "Together these used 50 vCPU-minutes."]}}